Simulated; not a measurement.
{"material": "amorphous N₃₆B₃₅Si₂₉ at 2.561 g/cm³", "nominal_atomic_percent": {"B": 35.0, "N": 36.0, "Si": 29.0}, "how_its_cells_were_made": "Learned potentials (NEPs) cooled 6 melts of about 100 atoms (starting temperature 3600 to 3900 K) at 7.8 to 34 K/ps, at the stated density. Of several coolings of each, the amorphous one of lowest energy was annealed by the learned potential PET-MAD. The amorphous ones were 3 from NEP89 and 1 from the NEP fitted to PBEsol. VASP, in r²SCAN+rVV10 without spin, then relaxed each glass's atoms at 0 K. Springs hindered gas molecules from forming while it was hot. The density is an input. So fast a quench leaves far more dangling bonds than a real film has, and the composition may really crystallise or unmix.", "cell": "Number 3 of 4. One cell's values scatter about the glass's.", "atoms_in_the_cell": {"B": 35, "N": 35, "Si": 29}, "structure": {"method": "A learned potential's quench, last relaxed in r²SCAN+rVV10 by our DFT code.", "cubic_cell_side_angstrom": 10.295, "positions_angstrom": {"B": [[9.13, 8.22, 8.52], [8.61, 7.96, 3.54], [4.92, 2.31, 7.43], [7.98, 10.0, 4.72], [4.55, 5.04, 0.19], [0.07, 4.57, 9.49], [6.8, 4.41, 4.17], [5.52, 7.33, 6.43], [8.22, 2.72, 2.92], [0.38, 2.92, 3.76], [7.09, 5.45, 6.11], [7.05, 6.74, 3.56], [1.08, 0.14, 1.09], [7.34, 1.65, 8.2], [9.82, 6.2, 7.22], [8.86, 8.11, 6.04], [10.2, 6.23, 9.6], [2.06, 2.28, 3.32], [7.85, 9.96, 7.27], [6.92, 6.29, 1.88], [8.1, 10.03, 9.83], [6.06, 5.62, 8.37], [6.85, 1.42, 0.86], [2.96, 0.51, 1.7], [10.28, 1.88, 1.57], [2.25, 5.14, 6.93], [7.87, 4.83, 10.22], [9.15, 2.84, 9.68], [8.09, 9.93, 2.16], [1.51, 1.32, 2.13], [7.78, 4.0, 7.96], [8.29, 3.35, 5.5], [0.69, 0.91, 9.99], [6.49, 1.3, 5.93], [6.42, 3.79, 1.42]], "N": [[3.88, 1.44, 1.09], [7.23, 5.04, 1.25], [8.64, 8.75, 4.77], [8.67, 8.62, 2.24], [9.8, 6.97, 8.45], [4.22, 2.94, 6.32], [6.21, 6.19, 6.97], [7.64, 4.2, 6.53], [9.97, 1.87, 0.1], [8.22, 2.71, 8.55], [8.56, 8.73, 7.29], [7.05, 2.5, 1.89], [10.16, 6.67, 0.67], [7.73, 0.28, 0.86], [7.42, 5.68, 4.63], [5.41, 4.38, 4.13], [3.42, 2.91, 3.36], [1.5, 0.94, 8.79], [7.67, 0.26, 3.41], [0.86, 9.08, 1.47], [4.84, 5.51, 9.09], [9.16, 4.16, 10.27], [7.49, 0.26, 5.96], [2.42, 6.91, 1.7], [9.37, 6.78, 6.0], [3.37, 9.54, 2.19], [5.73, 1.62, 4.71], [4.29, 2.01, 8.72], [6.27, 1.89, 7.2], [7.76, 3.34, 4.15], [5.11, 3.83, 0.92], [9.61, 2.48, 2.72], [9.0, 8.91, 9.79], [7.28, 4.99, 8.91], [7.62, 0.29, 8.57]], "Si": [[4.38, 5.81, 3.88], [5.0, 9.2, 2.66], [4.06, 6.36, 1.62], [5.02, 1.14, 10.09], [2.33, 5.89, 5.12], [2.2, 4.16, 10.29], [0.79, 9.7, 5.88], [3.33, 10.01, 5.76], [2.55, 2.34, 8.73], [9.18, 6.15, 4.38], [2.54, 3.21, 6.62], [1.12, 5.75, 1.5], [3.14, 5.75, 8.6], [9.74, 8.29, 0.94], [4.61, 2.93, 4.65], [3.68, 3.08, 1.6], [10.09, 2.86, 5.88], [5.57, 7.78, 4.45], [1.5, 1.55, 5.16], [2.09, 8.42, 2.46], [4.87, 9.11, 9.58], [1.84, 9.76, 7.9], [6.1, 0.87, 3.25], [2.79, 8.05, 9.15], [5.85, 7.83, 1.01], [4.34, 8.57, 7.4], [2.08, 8.19, 4.77], [0.72, 4.89, 3.68], [0.42, 4.46, 7.47]]}}, "density": {"method": "It's an input.", "g_per_cm3": 2.56}, "pressure": {"method": "The static pressure at that density, in r²SCAN+rVV10 by our DFT code.", "known_error": "It was within 1.5 GPa of VASP's in 19 films. It depends on the quench, and isn't a prediction of a deposited film's stress.", "gpa": 2.9}, "thermal_conductivity": {"method": "Calculated by the harmonic theory of Allen and Feldman, in r²SCAN+rVV10 without spin, by our plane-wave PAW DFT code. That relaxed the cell's atoms again at its volume, to 0.003 eV/Å, and found its force constants by perturbation theory, at 500 eV and the k-point (¼, ¼, ¼). They were interpolated to 4×4×4 wavevectors. The long-ranged forces of the Born charges are left out in this cell, where the filled and empty levels at that k-point, which may be a defect's, lie within 0.5 eV, and the levels there are smeared by 0.05 eV. A mode's diffusivity sums its couplings to the others by the heat flux, and we gave that sum's delta function a Gaussian's standard deviation of 1.8 meV, which is four spacings of the lower half of the modes. The modes have Bose–Einstein statistics, and the structure is frozen at every temperature. Anharmonicity, the long free paths of sound waves, any electrons' heat and a film's interfaces are left out.", "known_error": "It failed its check, and can read far too low. For 17 films of silicon nitride, silicon and carbon at room temperature, it gave a median 0.7 of the measured value, and 0.4 to 1.0 for eight in ten. It told them apart no better than one constant does. Hydrogenated silicon came out at a third of the measured value, and a bulk diamond-like carbon at under a tenth. Three carbon films read 0.8 to 1.5 at room temperature, and 0.4 to 0.9 at 100 K.", "cautions": ["Some of these results are doubtful; see the notes after them."], "at_300_k_w_per_m_k": 1.11, "along_x_y_and_z_at_300_k_w_per_m_k": [0.897, 0.983, 1.46], "by_temperature_w_per_m_k": {"100 K": 0.454, "150 K": 0.696, "200 K": 0.879, "250 K": 1.01, "300 K": 1.11, "400 K": 1.25, "500 K": 1.33, "600 K": 1.39}, "notes_on_the_results": {"cautions": ["In this cell, some interpolated modes away from Γ are imaginary, and are left out.", "In this cell, halving or doubling the Gaussian changes the value at 100 K by 21%."]}}, "notes_on_the_results": {"remarks": ["2 of the 6 melts ended with crystallites or stacked layers, and are left out."]}, "run_times": ["r²SCAN+rVV10 relaxation, perturbation theory and Allen–Feldman sums in our DFT code (99 atoms): 448 s on 16 vCPUs (AMD EPYC)."]}